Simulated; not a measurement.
{"material": "amorphous SiO₂/largely crystalline HfO₂ with an oxide layer of Ce, at 10.9×10¹⁴ cations/cm²", "family": "thinner and thicker dipole layers between amorphous silica and largely crystalline hafnia", "design": {"dopant": "Ce", "codopant": null, "share": 50, "cations": 12}, "added_cations_1e14_per_cm2": {"Ce": 10.88}, "method": "Learned potentials made this structure. NEP89 quenched the two films, and PET-MAD relaxed them, and then, with every mass set to 25 u, melted the middle of the stack at 5000 K, held it at 3200 K for 4.5 ps, cooled it to 1400 K in 9 ps and then to 100 K, and relaxed it. r²SCAN at 500 eV (PAW, Γ point, dipole correction) then relaxed it for up to 12 steps, towards 0.12 eV/Å. Atoms tagged 0 stayed where the potentials put them, and those tagged 2 moved as one body. The undoped stacks' and crystalline oxides' values were calculated beforehand in the DFT code, with the same PAW files. A threshold shift is the vacuum step of a blank, which is the same stack with a layer of HfO₂, less this stack's. The blank's layer has as many cations as this one. What HSE06 adds to the blank is taken from a blank with eight. No cell was tested for whether bonds still join the silica to the hafnia.", "check_against_measurements": "At this dose the method failed its check. With La, Al and Y, mean shifts from the blank were 0.37 V off, where predicting no shift gives 0.29, though the three came out in the measured order. From the stack with no layer, which wasn't the check's zero, they were 0.20 V off. The measured values were interpolated or scaled from other doses, and the other elements and quantities are unchecked at this one. No measured shift was compared for Ce.", "limits": "There is no silicon channel, gate metal or fixed charge, and the layer was put at the interface by hand. The potentials have no explicit long-range electrostatics. PET-MAD's energies favour large dipoles more than r²SCAN's do, so it probably exaggerates differences between layers. The slab's free faces can set its gap. The melt's height is fixed by an assumed volume for each oxide, which the added thickness mostly repeats.", "note": "This is one small glass. Its step scatters from glass to glass by 0.6 to 1.2 V, depending on the layer, so only the mean of many is a prediction. A state's shares are as the DFT code divides it among the atoms, and another division would give other shares.", "zero_of_the_shifts": "The blank only adds HfO₂ to HfO₂, which should shift nothing, yet its vacuum step lies 0.41 ± 0.05 V from that of the stack with no layer, for an unknown cause. So the zero of these shifts is unsure by about that much, and those from the blank were mostly more negative than the measured ones.", "threshold_shift_of_all_cells_V": {"mean": -0.742, "standard_error": 0.063, "cells": 125, "mean_from_the_stack_with_no_layer": -0.341}, "r2SCAN": {"vacuum_step_hafnia_less_silica_eV": -0.685, "slab_gap_eV": 1.389, "highest_filled_state_shares": {"O": 0.95, "Si": 0.0, "Hf": 0.05, "Ce": 0.0}, "lowest_empty_state_shares": {"O": 0.03, "Si": 0.0, "Hf": 0.0, "Ce": 0.97}, "threshold_shift_V": -1.254, "largest_force_left_eV_per_angstrom": 0.065, "dopants": {"Ce": {"effective_coordination_number": 5.19, "oxygen_bond_angstrom": 2.242, "share_of_its_oxygens_on_Si": 0.31, "share_of_its_oxygens_on_Hf": 0.46}}, "Si_O_Si_bridges": 42, "oxygens_on_one_Si": 12, "O_O_bonds": 0}, "structure_from_the_learned_potentials": {"cell_angstrom": [10.5, 10.5, 31.0], "elements": "O O Si O O O O Si O O O Si O O O Si O Si Si O O O O O O O Si O Si Si O O O Si O O Si O Si O Si O O O O Si O O Si O Si O O O O Si O O Si O O Si Si O O Si Si O Si Si O O O Hf O Hf O Hf Hf Hf Hf Hf O O O O O Hf O O O O O O O Hf O Hf O Hf O Hf O O Hf O Hf O Hf O O O Hf O O O O Hf O O O O O Hf O Hf Hf O O O Hf O Hf O O O O Hf O Hf O O O O Ce O O Ce O O O O O O O O O Ce Ce O Ce Ce O O O Ce Ce O O Ce O Ce O O O Ce O Ce O O", "tags": "011101100111100111110100110110010101000001100110000011000111101100001101111222121222221211121211222122211122121111222122121211211211111122222121111111111111111111111111111111111111", "positions_angstrom": [[8.967, 6.445, 8.279], [1.051, 2.065, 12.418], [2.49, 5.466, 13.172], [5.015, 6.563, 9.994], [9.405, 0.626, 8.165], [7.393, 5.419, 12.155], [9.532, 4.912, 10.486], [9.169, 3.607, 6.41], [5.308, 5.463, 5.451], [6.61, 7.861, 17.676], [1.807, 6.762, 13.927], [7.43, 7.039, 11.921], [3.995, 5.587, 12.506], [7.286, 8.563, 8.042], [1.901, 3.538, 7.692], [5.255, 7.044, 18.094], [8.191, 7.854, 13.086], [1.998, 4.311, 9.074], [9.604, 0.066, 9.65], [2.73, 9.583, 9.806], [4.008, 9.13, 7.531], [3.112, 1.709, 10.939], [6.119, 5.39, 7.884], [0.86, 5.498, 8.952], [8.329, 0.57, 10.527], [0.488, 0.702, 10.252], [3.455, 10.267, 8.527], [8.207, 2.868, 11.816], [3.065, 9.38, 11.403], [6.698, 5.622, 6.332], [3.082, 10.198, 5.37], [5.225, 3.079, 16.089], [2.336, 0.606, 7.703], [7.425, 1.462, 11.544], [7.866, 4.524, 5.985], [1.96, 9.796, 12.495], [9.377, 0.523, 6.538], [7.292, 7.122, 5.976], [1.704, 3.716, 6.089], [3.676, 7.601, 5.236], [1.979, 0.696, 6.108], [4.317, 7.861, 15.338], [5.85, 7.435, 12.28], [3.804, 6.419, 7.416], [4.608, 0.813, 9.05], [8.197, 4.172, 12.793], [3.574, 4.701, 9.242], [8.884, 2.026, 6.086], [8.414, 7.812, 8.953], [9.402, 3.874, 7.995], [4.685, 5.792, 8.607], [0.396, 0.261, 5.96], [1.549, 5.103, 11.864], [7.53, 0.272, 18.276], [2.661, 4.949, 5.526], [9.754, 5.168, 8.9], [0.123, 4.007, 5.728], [1.324, 3.233, 10.063], [1.472, 1.866, 10.891], [7.74, 3.623, 14.227], [7.726, 7.382, 10.372], [7.172, 8.71, 6.408], [10.484, 5.469, 11.7], [5.936, 1.853, 10.985], [8.358, 9.813, 6.04], [4.127, 9.036, 5.915], [3.829, 6.07, 5.833], [2.122, 2.226, 5.532], [4.539, 6.782, 11.547], [4.577, 1.062, 10.664], [5.762, 9.239, 5.742], [9.542, 8.932, 9.416], [0.256, 6.973, 21.818], [7.264, 3.212, 20.473], [7.815, 9.546, 15.503], [3.797, 9.426, 24.229], [0.296, 5.545, 25.709], [2.045, 1.59, 25.333], [3.688, 8.379, 20.278], [7.293, 4.182, 24.239], [5.52, 5.805, 21.635], [2.046, 6.842, 25.337], [9.036, 5.592, 23.758], [7.298, 7.99, 25.764], [9.033, 0.341, 23.746], [0.295, 7.988, 25.76], [3.753, 9.66, 22.065], [0.295, 4.179, 24.235], [7.308, 9.706, 22.014], [2.096, 9.76, 20.03], [5.143, 5.592, 17.375], [5.548, 8.312, 23.949], [3.86, 0.235, 17.606], [2.044, 5.591, 23.754], [7.082, 6.2, 15.265], [0.355, 8.399, 20.279], [7.293, 2.737, 25.762], [7.295, 9.428, 24.23], [9.042, 3.066, 23.946], [9.047, 5.866, 21.582], [9.044, 8.312, 23.946], [0.294, 9.427, 24.231], [7.29, 0.295, 25.704], [0.306, 4.466, 22.097], [8.937, 2.017, 17.894], [0.347, 9.666, 22.05], [9.041, 1.591, 25.332], [5.544, 3.065, 23.948], [2.056, 0.524, 21.654], [5.547, 5.594, 23.756], [7.176, 3.126, 18.389], [10.368, 7.889, 15.568], [0.318, 3.172, 20.388], [2.097, 2.348, 16.138], [3.797, 0.292, 25.702], [2.047, 3.062, 23.943], [0.296, 2.735, 25.755], [9.047, 0.562, 21.611], [5.542, 0.342, 23.744], [3.796, 7.986, 25.76], [7.288, 4.482, 22.123], [2.046, 8.312, 23.945], [2.018, 7.187, 20.071], [5.547, 6.841, 25.342], [3.834, 6.986, 21.784], [3.774, 3.151, 20.423], [5.543, 1.588, 25.332], [9.141, 7.218, 19.857], [3.767, 4.463, 22.113], [0.287, 0.294, 25.702], [5.524, 0.516, 21.634], [0.546, 8.67, 18.099], [2.022, 5.823, 21.625], [5.535, 1.858, 20.046], [7.252, 6.954, 21.644], [0.271, 1.711, 21.822], [7.292, 5.545, 25.72], [9.044, 6.842, 25.342], [3.792, 2.734, 25.762], [3.795, 4.178, 24.236], [2.042, 0.339, 23.75], [3.81, 1.701, 21.885], [3.795, 5.544, 25.711], [8.983, 1.928, 19.995], [3.488, 4.108, 16.598], [7.227, 0.665, 12.924], [10.346, 2.44, 14.734], [7.334, 8.506, 20.026], [9.922, 0.552, 16.849], [7.286, 1.704, 21.862], [9.186, 3.99, 16.791], [2.07, 1.858, 20.085], [5.408, 6.989, 19.772], [1.966, 9.905, 15.62], [5.507, 4.362, 20.251], [1.81, 5.577, 16.63], [4.497, 10.194, 11.564], [6.324, 8.01, 14.853], [1.96, 1.02, 17.894], [10.172, 10.392, 13.839], [9.21, 9.031, 17.121], [5.693, 1.276, 17.846], [2.444, 4.261, 14.264], [7.54, 1.901, 16.265], [3.317, 7.807, 11.564], [8.496, 1.112, 14.584], [2.265, 7.893, 16.285], [0.352, 2.628, 18.363], [3.717, 2.843, 18.338], [0.322, 4.326, 15.45], [9.742, 4.781, 13.024], [7.042, 4.296, 16.289], [5.389, 9.672, 20.072], [2.044, 4.392, 20.179], [10.378, 7.068, 11.712], [1.576, 1.036, 14.166], [3.835, 7.879, 18.116], [0.034, 8.296, 13.443], [9.238, 9.759, 20.053], [9.052, 4.407, 20.2]]}, "structure_after_r2SCAN": {"cell_angstrom": [10.5, 10.5, 31.0], "elements": "O O Si O O O O Si O O O Si O O O Si O Si Si O O O O O O O Si O Si Si O O O Si O O Si O Si O Si O O O O Si O O Si O Si O O O O Si O O Si O O Si Si O O Si Si O Si Si O O O Hf O Hf O Hf Hf Hf Hf Hf O O O O O Hf O O O O O O O Hf O Hf O Hf O Hf O O Hf O Hf O Hf O O O Hf O O O O Hf O O O O O Hf O Hf Hf O O O Hf O Hf O O O O Hf O Hf O O O O Ce O O Ce O O O O O O O O O Ce Ce O Ce Ce O O O Ce Ce O O Ce O Ce O O O Ce O Ce O O", "tags": "011101100111100111110100110110010101000001100110000011000111101100001101111222121222221211121211222122211122121111222122121211211211111122222121111111111111111111111111111111111111", "positions_angstrom": [[8.967, 6.445, 8.279], [1.033, 2.083, 12.415], [2.505, 5.457, 13.152], [5.021, 6.571, 9.987], [9.405, 0.626, 8.165], [7.389, 5.4, 12.133], [9.531, 4.879, 10.478], [9.169, 3.607, 6.41], [5.308, 5.463, 5.451], [6.556, 7.857, 17.536], [1.835, 6.756, 13.904], [7.434, 7.025, 11.911], [4.005, 5.577, 12.478], [7.286, 8.563, 8.042], [1.901, 3.538, 7.692], [5.236, 7.017, 18.008], [8.224, 7.825, 13.063], [1.995, 4.31, 9.071], [9.592, 0.063, 9.642], [2.726, 9.579, 9.8], [4.008, 9.13, 7.531], [3.091, 1.706, 10.937], [6.119, 5.39, 7.884], [0.86, 5.498, 8.952], [8.298, 0.552, 10.501], [0.467, 0.691, 10.264], [3.455, 10.267, 8.527], [8.212, 2.852, 11.776], [3.067, 9.38, 11.39], [6.698, 5.622, 6.332], [3.082, 10.198, 5.37], [5.232, 3.026, 16.039], [2.336, 0.606, 7.703], [7.398, 1.465, 11.498], [7.866, 4.524, 5.985], [1.948, 9.776, 12.474], [9.377, 0.523, 6.538], [7.292, 7.122, 5.976], [1.704, 3.716, 6.089], [3.676, 7.601, 5.236], [1.979, 0.696, 6.108], [4.309, 7.786, 15.302], [5.861, 7.423, 12.283], [3.804, 6.419, 7.416], [4.608, 0.813, 9.05], [8.191, 4.146, 12.765], [3.571, 4.705, 9.245], [8.884, 2.026, 6.086], [8.414, 7.812, 8.953], [9.402, 3.874, 7.995], [4.685, 5.792, 8.607], [0.396, 0.261, 5.96], [1.552, 5.064, 11.869], [7.535, 0.212, 18.216], [2.661, 4.949, 5.526], [9.754, 5.168, 8.9], [0.123, 4.007, 5.728], [1.313, 3.226, 10.049], [1.449, 1.867, 10.887], [7.706, 3.574, 14.18], [7.722, 7.376, 10.367], [7.172, 8.71, 6.408], [10.49, 5.43, 11.684], [5.913, 1.893, 10.961], [8.358, 9.813, 6.04], [4.127, 9.036, 5.915], [3.829, 6.07, 5.833], [2.122, 2.226, 5.532], [4.552, 6.784, 11.536], [4.561, 1.078, 10.658], [5.762, 9.239, 5.742], [9.543, 8.928, 9.418], [0.242, 6.936, 21.746], [7.252, 3.172, 20.416], [7.815, 9.505, 15.451], [3.789, 9.385, 24.15], [0.287, 5.503, 25.63], [2.036, 1.548, 25.253], [3.68, 8.348, 20.219], [7.284, 4.141, 24.16], [5.519, 5.768, 21.558], [2.037, 6.8, 25.258], [9.027, 5.551, 23.678], [7.289, 7.948, 25.684], [9.025, 0.3, 23.666], [0.287, 7.946, 25.68], [3.742, 9.619, 21.977], [0.286, 4.137, 24.155], [7.303, 9.665, 21.911], [2.086, 9.731, 19.943], [5.143, 5.566, 17.277], [5.54, 8.27, 23.869], [3.825, 0.197, 17.509], [2.036, 5.55, 23.674], [7.215, 6.162, 15.264], [0.345, 8.351, 20.225], [7.284, 2.696, 25.682], [7.286, 9.386, 24.15], [9.033, 3.024, 23.866], [9.031, 5.833, 21.503], [9.036, 8.27, 23.866], [0.285, 9.386, 24.151], [7.281, 0.254, 25.624], [0.3, 4.432, 22.012], [8.93, 1.971, 17.852], [0.344, 9.625, 21.969], [9.032, 1.55, 25.252], [5.535, 3.024, 23.868], [2.042, 0.482, 21.585], [5.538, 5.552, 23.676], [7.169, 3.09, 18.327], [10.377, 7.803, 15.518], [0.31, 3.144, 20.34], [2.056, 2.356, 16.055], [3.788, 0.251, 25.623], [2.038, 3.021, 23.863], [0.287, 2.694, 25.675], [9.041, 0.52, 21.54], [5.534, 0.301, 23.664], [3.787, 7.945, 25.68], [7.28, 4.45, 22.038], [2.037, 8.271, 23.866], [2.017, 7.154, 20.014], [5.538, 6.8, 25.262], [3.845, 6.953, 21.708], [3.765, 3.113, 20.366], [5.534, 1.546, 25.253], [9.136, 7.187, 19.762], [3.757, 4.427, 22.028], [0.278, 0.253, 25.623], [5.517, 0.475, 21.56], [0.59, 8.6, 18.02], [2.021, 5.782, 21.553], [5.531, 1.821, 19.977], [7.242, 6.923, 21.545], [0.255, 1.673, 21.759], [7.283, 5.504, 25.64], [9.035, 6.801, 25.262], [3.783, 2.693, 25.682], [3.787, 4.137, 24.157], [2.034, 0.298, 23.67], [3.803, 1.662, 21.811], [3.786, 5.503, 25.632], [8.973, 1.893, 19.934], [3.487, 4.066, 16.539], [7.176, 0.665, 12.874], [10.303, 2.367, 14.715], [7.323, 8.484, 19.943], [9.952, 0.502, 16.839], [7.276, 1.666, 21.797], [9.187, 3.931, 16.731], [2.049, 1.824, 20.029], [5.41, 6.96, 19.673], [1.921, 9.844, 15.562], [5.495, 4.326, 20.168], [1.763, 5.502, 16.59], [4.488, 10.209, 11.561], [6.329, 7.946, 14.87], [1.936, 0.997, 17.868], [10.163, 10.345, 13.817], [9.246, 8.994, 17.067], [5.679, 1.222, 17.8], [2.486, 4.261, 14.252], [7.528, 1.836, 16.237], [3.335, 7.811, 11.565], [8.449, 1.065, 14.531], [2.241, 7.828, 16.25], [0.348, 2.595, 18.299], [3.679, 2.775, 18.271], [0.319, 4.252, 15.408], [9.737, 4.753, 13.011], [7.038, 4.25, 16.254], [5.375, 9.645, 19.982], [2.039, 4.356, 20.103], [10.4, 7.028, 11.673], [1.557, 0.991, 14.146], [3.802, 7.821, 18.032], [0.025, 8.268, 13.393], [9.254, 9.729, 19.959], [9.041, 4.371, 20.123]]}, "run_times": ["melt and quench of 2 cells with the learned potential PET-MAD, 64 runs (180 atoms): 2,544 to 5,465 s each on 4 vCPUs (AMD EPYC, Intel Xeon).", "r²SCAN relaxation, 127 runs (180 atoms): 558 to 12,392 s each on 16 vCPUs (AMD EPYC, Intel Xeon).", "HSE06 single point, 4 runs (180 atoms): 775 to 987 s each on 16 vCPUs (AMD EPYC, Intel Xeon)."]}